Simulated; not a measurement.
{"formula": "Mn2PdPt5", "space_group": "Pbam", "property": "magnetic ground state among collinear orders", "method": {"name": "r²SCAN", "program": "dft", "known_error": "On metals of V to Ni other than oxides and halides in our tests, it told rightly whether a magnet has a net moment or is an antiferromagnet in 82 of 96, made strong magnets' net moments 14% too large on average, and gave moments to 13 of 22 that have no magnetic order. Its competing phases and elements may have used any of our builds. Put on one zero, their energies agreed within 0.13 meV per atom in nine of ten, but about one magnetic run in fifty ended in another state."}, "notes": ["The moments are spins alone, and a site's is that within a sphere whose radius is about 0.4 of its atom's shortest bond.", "A label such as Pt1 counts that element's sites, in the structure's order.", "The values with spin–orbit coupling rest on a further run, with no atom moved and the spins started along c. All the others leave it out.", "The polarisation is averaged over about 0.1 eV.", "Moments that are too large can reverse the polarisation's sign, as they do in iron.", "In our tests r²SCAN made most magnetic metals' net moments too large, a few by over half. A weak moment can be several times too large, and even a large one may not be real."], "caution": "Some of these results are doubtful; see the notes after them.", "values": {"magnetic_order": "ferromagnetic", "kind_of_order_is_decided_in_this_method": true, "net_moment_μB_per_formula_unit": 9.29, "magnetisation_T": 0.91, "site_moments_μB": {"Mn": 4.07, "Pd": 0.24, "Pt1": 0.19, "Pt2": 0.21, "Pt3": 0.2}, "spin_polarisation_at_fermi_level_percent": 12, "with_spin_orbit": {"sizes_of_spin_moments_μB": {"Mn": 4.05, "Pd": 0.23, "Pt": 0.18}, "net_spin_moment_μB_per_formula_unit": 9.13}, "without_it_on_the_same_k_points": {"sizes_of_spin_moments_μB": {"Mn": 4.07, "Pd": 0.24, "Pt": 0.2}, "net_spin_moment_μB_per_formula_unit": 9.25}, "list_of_orders": [{"order": "parallel spins", "energy_meV_per_magnetic_atom": 0}, {"order": "spins opposed in none of the Mn–Mn pairs at 3.88 Å, 1/5 at 3.91 Å and 1/3 at 5.53 Å", "energy_meV_per_magnetic_atom": 12.3}, {"order": "spins opposed in none of the Mn–Mn pairs at 3.88 Å, 2/5 at 3.91 Å and half at 5.53 Å", "energy_meV_per_magnetic_atom": 30}, {"order": "spins opposed in none of the Mn–Mn pairs at 3.88 Å, 2/5 at 3.91 Å and 7/12 at 5.53 Å", "energy_meV_per_magnetic_atom": 32}, {"order": "spins opposed in all of the Mn–Mn pairs at 3.88 Å, 3/5 at 3.91 Å and 2/3 at 5.53 Å", "energy_meV_per_magnetic_atom": 32}]}, "structure": {"cell": {"a": 5.525, "b": 11.045, "c": 3.908}, "sites": [["Mn", "4g", 0.2476, 0.1247, 0], ["Pd", "2b", 0, 0, 0.5], ["Pt", "2d", 0, 0.5, 0.5], ["Pt", "4g", 0.2478, 0.3746, 0], ["Pt", "4h", 0.0048, 0.7495, 0.5]], "relaxed_in": "r²SCAN", "starting_structure": "a calculated one from the Alexandria database"}, "ground_state": {"method": "r²SCAN", "program": "dft", "energy_above_hull_meV_per_atom": 0}, "notes_on_the_results": {"notes": ["By their coarse meshes of k-points, the list's energies can be several meV off.", "This is the lowest state found from 15 collinear starts. The list's distances and energies, per Mn, are from rougher runs with fewer k-points, on the structure relaxed from parallel spins. With the two compared states relaxed and with the full k-points, the best other state of short period (spins opposed in all of the pairs at 3.88 Å, 3/5 at 3.91 Å and 2/3 at 5.53 Å) lies 26 meV per Mn higher. An order that turns over less often, as with two layers up and two down, or unevenly, as with one spin in four, lies closer to parallel spins, at +10.0 meV per Mn with the full k-points, but isn't counted as the best other state. The list leaves out further states, from +35 up."]}}